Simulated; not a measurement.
{"formula": "Rb2Fe4O7", "space_group": "P-31m", "property": "magnetic ground state among collinear orders", "method": {"name": "r²SCAN+U (U = 2.5 eV on Fe)", "program": "dft", "known_error": "On oxides and halides with a U in our tests, it told rightly whether a magnet has a net moment or is an antiferromagnet in 158 of 184, missed measured ordered moments by 0.3 μB on average, and gave an order to 10 of 11 that really have none. Its competing phases and elements may have used any of our builds. Put on one zero, their energies agreed within 0.13 meV per atom in nine of ten, but about one magnetic run in fifty ended in another state."}, "notes": ["The moments are spins alone, and a site's is that within a sphere whose radius is about 0.4 of its atom's shortest bond.", "A label such as Fe1 counts that element's sites, in the structure's order.", "In our tests on oxides, the gap in r²SCAN with a U missed measured ones by 0.5 eV on average, and was about as often too wide as too narrow."], "caution": "Some of these results are doubtful; see the notes after them.", "structure": {"cell": {"a": 5.256, "c": 6.977}, "sites": [["Rb", "2c", "1/3", "2/3", 0], ["Fe", "2d", "1/3", "2/3", 0.5], ["Fe", "2e", 0, 0, 0.2704], ["O", "1a", 0, 0, 0], ["O", "6k", 0.347, 0, 0.3404]], "relaxed_in": "r²SCAN+U (U = 2.5 eV on Fe)", "starting_structure": "a calculated one from the Materials Project"}, "values": {"magnetic_order": "antiferromagnetic", "kind_of_order_is_decided_in_this_method": true, "net_moment_μB_per_formula_unit": 0.0, "site_moments_μB": {"Fe1": [3.99, -3.99], "Fe2": [3.7, -3.7], "O2": [0.03, -0.03]}, "list_of_orders": [{"order": "the ground state's order (spins opposed in none of the Fe1–Fe1 pairs at 3.06 Å, none of the Fe2–Fe2 pairs at 3.19 Å, all of the Fe1–Fe2 pairs at 3.45 Å and all of the Fe2–Fe2 pairs at 3.81 Å)", "energy_meV_per_magnetic_atom": -247}, {"order": "spins opposed in none of the Fe1–Fe1 pairs at 3.06 Å, none of the Fe2–Fe2 pairs at 3.19 Å, all of the Fe1–Fe2 pairs at 3.45 Å and none of the Fe2–Fe2 pairs at 3.81 Å", "energy_meV_per_magnetic_atom": -205}, {"order": "spins opposed in 2/3 of the Fe1–Fe1 pairs at 3.06 Å, none of the Fe2–Fe2 pairs at 3.19 Å, 2/3 of the Fe1–Fe2 pairs at 3.45 Å and all of the Fe2–Fe2 pairs at 3.81 Å", "energy_meV_per_magnetic_atom": -179}, {"order": "parallel spins", "energy_meV_per_magnetic_atom": 0}]}, "ground_state": {"method": "r²SCAN+U", "program": "dft", "energy_above_hull_meV_per_atom": 21}, "notes_on_the_results": {"notes": ["By their coarse meshes of k-points, the list's energies can be several meV off.", "Spins are parallel out to 3.20 Å, and opposed in all of the Fe1–Fe2 pairs at 3.43 Å and in all of the Fe2–Fe2 pairs at 3.77 Å. The spins form alternating (001) layers, 1.6 to 3.8 Å apart. The pairs that O bridges at over 140° are Fe–O–Fe at 3.77 Å (180°), all opposed.", "This is the lowest state found from 17 collinear starts. The list's distances and energies, per Fe, are from rougher runs with fewer k-points, on the structure relaxed from parallel spins. With the two compared states relaxed and with the full k-points, this state lies 258 meV per Fe below parallel spins. The list leaves out further states, from −156 up."]}}